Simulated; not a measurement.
{"formula": "ZrV2", "space_group": "Fd-3m", "property": "sound speeds, the Debye temperature, and rough estimates of the thermal conductivity", "method": {"name": "Christoffel's equation for sound, starting from the crystal as relaxed in RPBE", "program": "dft", "run_in": "RPBE", "by_quantity": ["Debye temperature, longitudinal speed of sound, transverse speed of sound: RPBE, from the elastic constants"], "in_general": "The elastic constants, from strained cells in the ground state's own method, give the speeds and the Debye temperature. Cahill's model gives the conductivity of a glass, and Slack's formula a rough one for the crystal, with no scattering calculated and the anharmonicity guessed from Poisson's ratio. In our test on 51 measured crystals, with r²SCAN's elastic constants, Slack's was typically off by a factor of 2.6, either way. The ground state's own program gives the stresses. Our own scripts fit the elastic constants to them, and apply the published formulas."}, "values": {"longitudinal_sound_speed_of_a_polycrystal_in_km/s": 4.67, "shear_sound_speed_of_a_polycrystal_in_km/s": 0.87, "Debye_mean_of_the_sound_speeds_in_km/s": 0.99, "highest_sound_speed_in_any_direction_in_km/s": 4.72, "lowest_sound_speed_in_any_direction_in_km/s": 0.76, "acoustic_impedance_of_a_polycrystal_in_MRayl": 29.4, "Debye_temperature_from_the_elastic_constants_in_K": 115, "least_lattice_thermal_conductivity_at_300_K_by_Cahill's_model_in_W/(m_K)": 0.49, "lattice_thermal_conductivity_at_300_K_by_Slack's_formula_in_W/(m_K)": null}, "structure": {"origin_choice": 2, "cell": {"a": 7.412}, "sites": [["Zr", "8a", 0.125, 0.125, 0.125], ["V", "16d", 0.5, 0.5, 0.5]], "relaxed_in": "RPBE", "starting_structure": "a measured one from the Crystallography Open Database"}, "notes_on_the_results": {"notes": ["Sound, from the elastic constants by the DFT code's RPBE: in a polycrystal 4.67 km/s lengthwise and 0.87 in shear, from a bulk modulus of 131 GPa, a shear modulus of 4.8 GPa and a density of 6.30 g/cm³. Its acoustic impedance is 29.4 MRayl.", "The three waves' speeds in km/s are 4.72, 0.76 and 0.76 along a. Over all directions they range from 0.76 to 4.72.", "Debye temperature: 115 K, from a mean speed of 0.99 km/s, which is over the single crystal's directions and weights the slowest waves most.", "Cahill's model gives 0.49 W/(m K) at 300 K for the conductivity that its lattice would have as a glass, which is roughly the least that it could have.", "In RPBE it is a metal, whose electrons carry and scatter heat, so Slack's estimate is left out."]}, "run_times": {"this_calculation": ["RPBE relaxation in a fixed cell for the elastic constants, 2 runs (6 atoms, 13×13×13 k-mesh, 3 steps): 12 s each on 16 vCPUs (AMD EPYC)."]}}